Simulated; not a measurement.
{"formula": "Y5MgS6", "space_group": "C2/m", "property": "relaxed structure and formation energy", "method": {"name": "r²SCAN", "program": "dft", "known_error": "On compounds other than oxides and halides in our tests, it missed measured formation enthalpies by 0.06 eV per atom and volumes by 1.6% on average. Its competing phases and elements may have used any of our builds. Put on one zero, their energies agreed within 0.13 meV per atom in nine of ten, but about one magnetic run in fifty ended in another state."}, "notes": ["A learned potential took the relaxation's first steps, and DFT finished it. No distortion of lower symmetry was looked for, except any that an order of spins or orbitals brings, so the crystal may be unstable against one.", "The hull is built from a list of measured and predicted phases of these elements, in the same method. Most of those were relaxed by a learned potential and then loosely by DFT, which in a few left the potential's cell as it was.", "In our tests the cohesive energies of 22 transition metals missed by 0.4 eV per atom on average, and a compound carries its elements' errors in proportion.", "The states at the Fermi level are averaged over about 0.1 eV.", "A label such as Y1 counts that element's sites, in the structure's order.", "The formation energy is relative to hcp Y (ferromagnetic in r²SCAN, unlike the real metal; the moments lower that metal by about 40 meV per Y atom), hcp Mg and orthorhombic S₈.", "Our list of phases has no other structure of this formula, so none was compared."], "structure": {"cell": {"a": 6.71, "b": 11.675, "c": 6.699, "beta": 109.59}, "sites": [["Y", "2a", 0, 0, 0], ["Y", "4g", 0, 0.3304, 0], ["Y", "4h", 0, 0.1669, 0.5], ["Mg", "2d", 0, 0.5, 0.5], ["S", "4i", 0.2632, 0, 0.741], ["S", "8j", 0.2398, 0.3405, 0.7414]], "relaxed_in": "r²SCAN", "before_relaxation": {"source": "a calculated one from the Alexandria database", "space_group": "C2/m", "cell": {"a": 6.729, "b": 11.709, "c": 6.719, "beta": 109.49}, "sites": [["Y", "2a", 0, 0, 0], ["Y", "4g", 0, 0.3298, 0], ["Y", "4h", 0, 0.1671, 0.5], ["Mg", "2d", 0, 0.5, 0.5], ["S", "4i", 0.2638, 0, 0.741], ["S", "8j", 0.2394, 0.3409, 0.7411]]}}, "values": {"formation_energy_eV_per_atom": -2.127, "energy_above_hull_meV_per_atom": 47, "cohesive_energy_eV_per_atom": 5.46, "band_gap_eV": 0.0, "states_at_fermi_level_per_eV_per_atom": 0.34, "unenhanced_sommerfeld_coefficient_mJ_per_K2_per_mol_of_atoms": 0.81, "density_g_per_cm3": 4.44, "volume_Å3_per_atom": 20.6, "magnetic_order": "none", "dimensions_of_bonding": 3, "is_polar": false, "nearest_neighbours_Å": {"Mg–S": 2.62, "Y–S": 2.73}, "neighbours": {"Y1": "6 S (4 at 2.74 and 2 at 2.86 Å) [YS₆ octahedron, angles 86 to 94°]", "Y2": "6 S (2 at 2.73, 2 at 2.76 and 2 at 2.83 Å) [YS₆ octahedron, angles 85 to 93°]", "Y3": "6 S (4 at 2.75 and 2 at 2.76 Å) [YS₆ octahedron, angles 85 to 92°]", "Mg": "6 S (2 at 2.62 and 4 at 2.63 Å) [MgS₆ octahedron]", "S1": "1 Mg at 2.62 Å and 5 Y (4 at 2.76 and 1 at 2.86 Å)", "S2": "1 Mg at 2.63 Å and 5 Y at 2.73 to 2.83 Å"}, "shortest_distances_of_other_pairs_Å": {"Y–Y": 3.84, "Y–Mg": 3.87}, "lowest_mixture_of_other_formulas": [{"formula": "Y7S8", "space_group": "Fm-3m", "share_of_atoms": 0.893, "formation_energy_eV_per_atom": -2.345, "structure_is_by_analogy": true}, {"formula": "Mg", "share_of_atoms": 0.059}, {"formula": "MgS", "space_group": "Fm-3m", "share_of_atoms": 0.048, "formation_energy_eV_per_atom": -1.677, "structure_is_from": "the Materials Project"}], "energy_above_that_mixture_meV_per_atom": 47}, "notes_on_the_results": {"notes": ["Through their 6 S, Y1 and Y2 each share edges with 10 Y and 2 Mg, and corners with 4 Y (Y–S–Y 175°) and 2 Mg. Through its 6 S, Y3 shares edges with 9 Y and 3 Mg, and corners with 6 Y (Y–S–Y 175°). Through its 6 S, Mg shares edges with 12 Y, and corners with 6 Y.", "No lower state came from starting with parallel spins."]}, "run_times": {"relaxation_and_ground_state": ["The learned potential PET-MAD, first guess at the structure, which DFT may not use (12 atoms): 13 s on 4 vCPUs (AMD EPYC).", "r²SCAN single point, 2 runs (12 atoms): 6 s (135 k-points, light settings) and 8 s (36 k-points, spin-polarised) on 4 vCPUs (AMD EPYC).", "r²SCAN single point, 3 runs (12 atoms): from 8 s (135 k-points, spin-polarised, light settings) to 10 s (360 k-points) on 16 vCPUs (AMD EPYC), summing to 27 s.", "r²SCAN relaxation (12 atoms, 180 k-points, 5 steps): 12 s on 16 vCPUs (AMD EPYC).", "r²SCAN single point with band energies (12 atoms, 192 k-points, bands at 269 k-points): 17 s on 16 vCPUs (AMD EPYC).", "Together these used 17 vCPU-minutes."]}}